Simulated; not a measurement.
{"formula": "BaSrMn2O5", "space_group": "P4/mmm", "property": "dielectric response", "method": {"name": "r²SCAN+U (U = 1.7 eV on Mn) finite displacements for the vibrations and the Born charges, by forces and Berry phases, and HSE06 perturbation theory for the electronic permittivity, at 0 K, in its magnetic order", "program": "dft", "known_error": "In our tests of this method on magnetic insulators in which HSE06 gave a value, most of them with a U, the electronic permittivity was typically 5% from the measured one (12 crystals, whose mean errors reached 10%), and the static one typically 7% (15, many measured at room temperature, whose mean errors reached 21%)."}, "notes": ["Perturbation theory here doesn't take r²SCAN with spin, so the electronic permittivity is HSE06's, on the same structure.", "The indices and the reflectance, at normal incidence, hold well below the gap and above the vibrations, and the polarisability is by Clausius and Mossotti's relation. A single permittivity is a mean over directions, and the single index and the reflectance follow from the mean electronic permittivity. The principal indices are listed lowest first, and the birefringence is their spread.", "Tensors have x along a and y in the plane of a and b, and a Born tensor is that of the atom at its site's listed position, with a row for each direction of the field. An element's sites are numbered in the structure's order.", "The listed frequencies are harmonic, at Γ and transverse, with each degenerate set given once. Stability away from Γ wasn't calculated.", "The remaining notes are on the crystal's structure and ground state.", "In our tests on oxides, the gap in r²SCAN with a U missed measured ones by 0.5 eV on average, and was about as often too wide as too narrow.", "r²SCAN+U can choose the wrong magnetic order, or give one to a crystal that really has none."], "values": {"static_permittivity": 17.6, "electronic_permittivity": 4.92, "ionic_permittivity": 12.7, "refractive_index": 2.22, "principal_refractive_indices": [2.102, 2.276, 2.276], "birefringence": 0.174, "reflectance_below_the_gap": 0.143, "electronic_polarisability_Å3_per_formula_unit": 16.0, "static_permittivity_tensor": [[19.8, 0, 0], [0, 19.8, 0], [0, 0, 13.2]], "electronic_permittivity_tensor": [[5.18, 0, 0], [0, 5.18, 0], [0, 0, 4.42]], "born_charges_e": [{"site": "Ba", "mean": 2.68, "tensor": [[2.87, 0, 0], [0, 2.87, 0], [0, 0, 2.31]]}, {"site": "Sr", "mean": 2.61, "tensor": [[2.15, 0, 0], [0, 2.15, 0], [0, 0, 3.52]]}, {"site": "Mn", "mean": 3.76, "tensor": [[4.75, 0, 0], [0, 4.75, 0], [0, 0, 1.79]]}, {"site": "O1", "mean": -2.39, "tensor": [[-2.08, 0, 0], [0, -2.08, 0], [0, 0, -3.01]]}, {"site": "O2", "mean": -2.61, "tensor": [[-4.55, 0, 0], [0, -1.67, 0], [0, 0, -1.6]]}], "infrared_active_frequencies_cm-1": [111, 136, 188, 207, 293, 329, 335, 483, 557], "permittivity_that_each_adds": [0.74, 1.04, 0.47, 0.82, 1.09, 5.67, 0.9, 1.77, 0.17], "other_optical_frequencies_cm-1": [155, 219, 232, 280, 335, 432, 480], "highest_polar_longitudinal_frequency_cm-1": 703}, "structure": {"cell": {"a": 3.866, "c": 7.925}, "sites": [["Ba", "1a", 0, 0, 0], ["Sr", "1b", 0, 0, 0.5], ["Mn", "2h", 0.5, 0.5, 0.2542], ["O", "1c", 0.5, 0.5, 0], ["O", "4i", 0, 0.5, 0.2871]], "relaxed_in": "r²SCAN+U (U = 1.7 eV on Mn)", "starting_structure": "a calculated one from the Alexandria database"}, "ground_state": {"method": "r²SCAN+U", "program": "dft", "energy_above_hull_meV_per_atom": 29, "magnetic_order": "antiferromagnetic"}, "notes_on_the_results": {"notes": ["Of the 12.7 that the ions add to the mean permittivity, 5.67 comes from the vibration at 329 cm⁻¹ (kinetic energy 72% O and 26% Mn), 1.77 from that at 483 cm⁻¹ (97% O) and 1.09 from that at 293 cm⁻¹ (94% O). The lowest vibration that adds 0.1 or more is at 111 cm⁻¹ (57% Ba and 34% Sr), and adds 0.74. The polar vibrations' mean frequency, weighted by what each adds and taken over inverse squares, is 235 cm⁻¹.", "The lowest optical vibration's kinetic energy is 57% Ba and 34% Sr, and the highest one's 93% O.", "The structure's symmetry forbids piezoelectricity.", "For comparison, the crystal was relaxed again and calculated wholly in PBEsol, with a U of 3.9 eV on Mn. Its volume there is 1.3% smaller. Its gap on the k-mesh is then 1.25 eV. That gives a mean electronic permittivity of 6.10 and a static one of 19.1, with the lowest vibration at 106 cm⁻¹. That relaxation, and any run in PBEsol with phonons or Berry phases, count in this record's times, but not in its values."]}, "run_times": {"this_property": ["r²SCAN+U finite-difference Γ-point phonons with their ground state (18 atoms, 64 k-points, spin-polarised): 2.1 min on 16 vCPUs (Intel Xeon).", "r²SCAN+U single point with Berry-phase polarisation, 4 runs (18 atoms, 144 k-points, spin-polarised): 58 to 72 s each on 4 vCPUs (Intel Xeon), summing to 4.3 min.", "r²SCAN+U single point with Berry-phase polarisation, 9 runs (18 atoms, 144 k-points, spin-polarised): 13 to 48 s each on 16 vCPUs, summing to 4.6 min.", "HSE06 single point (18 atoms, 36 k-points, spin-polarised): 2.1 min on 16 vCPUs (Intel Xeon).", "HSE06 DFPT permittivity and Born charges with their ground state (18 atoms, 36 k-points, further k-points of its own for the field's response, spin-polarised): 5.7 min on 32 vCPUs (Intel Xeon).", "PBEsol+U single point, 5 runs (18 atoms, spin-polarised): from 5 s (36 k-points, light settings) to 14 s (150 k-points) on 4 vCPUs, summing to 48 s.", "PBEsol+U search for the lowest filling of the orbitals, 2 runs (18 atoms, 18 k-points, spin-polarised, light settings): 6 to 7 s each on 4 vCPUs (Intel Xeon).", "PBEsol+U relaxation (18 atoms, 36 k-points, spin-polarised, 6 steps): 15 s on 4 vCPUs (AMD EPYC).", "PBEsol+U single point with band energies (18 atoms, 150 k-points, bands at 45 k-points, spin-polarised): 15 s on 16 vCPUs (Intel Xeon).", "PBEsol+U single point with band energies (18 atoms, 150 k-points, bands at 3 k-points, spin-polarised): 17 s on 4 vCPUs (Intel Xeon).", "PBEsol+U DFPT Γ-point phonons, permittivity and Born charges with their ground state (18 atoms, 96 k-points, further k-points of its own for the field's response, spin-polarised): 69 s on 16 vCPUs (AMD EPYC).", "Together these used 6.1 vCPU-hours."]}}